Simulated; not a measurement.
{"material": "amorphous As₄₀Ge₁₁Te₄₉", "nominal_atomic_percent": {"As": 40.0, "Ge": 11.0, "Te": 49.0}, "how_its_cells_were_made": "A learned potential (a NEP) cooled 6 melts of about 100 atoms (starting temperature 1200 K) at 0.7 K/ps, under 0.3 GPa, and another, PET-MAD, annealed them. VASP, in r²SCAN+rVV10 without spin, then relaxed each glass's atoms and volume at 0 K. The melts were cooled under a load, which was chosen to bring six trial glasses near their measured densities. So fast a quench leaves more disorder than a real glass has, and the composition may really crystallise or unmix.", "cell": "Number 4 of 6. One cell's values scatter about the glass's.", "atoms_in_the_cell": {"As": 40, "Ge": 11, "Te": 49}, "structure": {"method": "A learned potential's quench, last relaxed in r²SCAN+rVV10 by our DFT code.", "cubic_cell_side_angstrom": 14.68, "positions_angstrom": {"As": [[4.85, 13.64, 13.42], [4.06, 7.24, 8.91], [9.58, 2.6, 8.4], [10.62, 10.63, 1.3], [0.1, 0.2, 12.22], [14.39, 2.32, 4.79], [1.88, 0.45, 7.35], [0.94, 9.7, 4.17], [0.85, 10.99, 2.08], [9.45, 6.41, 6.98], [2.01, 1.53, 5.14], [11.68, 2.84, 2.8], [13.72, 2.36, 12.89], [6.97, 10.37, 0.78], [6.36, 13.31, 0.64], [6.51, 2.47, 12.95], [10.61, 1.88, 10.58], [0.35, 1.81, 8.83], [9.87, 14.12, 2.7], [5.7, 8.47, 7.47], [9.33, 4.99, 8.97], [3.2, 11.79, 1.93], [0.22, 11.6, 9.76], [0.85, 8.51, 9.82], [7.77, 1.9, 0.4], [11.71, 9.04, 14.4], [0.9, 7.34, 3.37], [3.2, 8.79, 10.66], [9.45, 3.7, 11.8], [9.49, 8.67, 13.41], [0.62, 4.18, 3.39], [8.0, 11.72, 7.21], [8.38, 14.37, 14.19], [12.81, 3.12, 10.7], [13.14, 5.93, 5.35], [11.46, 11.2, 7.93], [8.94, 11.01, 14.11], [13.42, 1.07, 2.89], [7.78, 0.74, 5.93], [2.76, 12.51, 14.22]], "Ge": [[10.25, 10.92, 10.09], [3.82, 5.19, 1.68], [2.19, 10.28, 6.51], [6.46, 13.9, 4.49], [11.61, 3.98, 5.02], [4.44, 1.82, 7.91], [12.51, 11.11, 13.28], [3.92, 6.43, 14.17], [9.75, 2.91, 14.07], [6.89, 5.17, 8.81], [7.51, 5.95, 0.97]], "Te": [[12.06, 13.89, 4.2], [9.21, 4.92, 4.84], [5.71, 10.0, 13.23], [9.63, 9.71, 6.71], [0.4, 6.51, 11.49], [11.7, 5.09, 12.05], [1.91, 1.7, 10.97], [8.88, 1.67, 3.76], [0.7, 7.79, 0.82], [0.22, 10.92, 12.32], [9.98, 5.32, 0.48], [10.54, 8.5, 10.94], [7.77, 8.19, 2.21], [14.55, 13.43, 6.74], [5.38, 3.34, 9.9], [13.2, 13.58, 9.25], [8.34, 12.21, 3.68], [6.36, 6.09, 13.33], [1.08, 14.49, 14.66], [12.04, 6.75, 7.53], [13.33, 4.55, 1.71], [6.15, 4.29, 2.43], [5.28, 0.28, 2.39], [0.84, 4.3, 8.08], [2.85, 5.36, 12.0], [4.42, 9.59, 5.14], [7.59, 0.38, 11.71], [3.29, 8.92, 14.55], [2.79, 3.83, 6.19], [5.9, 2.55, 5.82], [13.07, 9.86, 4.82], [7.7, 11.38, 9.82], [10.07, 13.36, 7.4], [12.11, 7.62, 3.57], [4.59, 13.02, 6.23], [2.51, 12.95, 10.12], [11.72, 1.2, 14.23], [11.1, 12.74, 11.8], [4.18, 1.51, 13.74], [6.53, 7.41, 10.1], [2.34, 3.05, 1.74], [6.03, 6.03, 6.43], [1.5, 7.74, 7.32], [11.85, 2.4, 7.11], [3.47, 6.82, 3.74], [1.56, 13.2, 3.41], [12.54, 12.4, 0.87], [3.86, 10.75, 9.09], [5.69, 14.15, 8.5]]}}, "density": {"method": "The volume that VASP's r²SCAN+rVV10 gave after the learned potential's quench.", "known_error": "It was about 4% under the measured density in 32 chalcogenide glasses and films.", "g_per_cm3": 5.27}, "thermal_conductivity": {"method": "Calculated by the harmonic theory of Allen and Feldman, in r²SCAN+rVV10 without spin, by our plane-wave PAW DFT code. That relaxed the cell's atoms again at its volume, to 0.003 eV/Å, and found its force constants by perturbation theory, at 300 eV and Γ. They were interpolated to 4×4×4 wavevectors. The long-ranged forces of the Born charges are left out in this cell, where the filled and empty levels at that k-point, which may be a defect's, lie within 0.5 eV, and the levels there are smeared by 0.05 eV. A mode's diffusivity sums its couplings to the others by the heat flux, and we gave that sum's delta function a Gaussian's standard deviation of 0.32 meV, which is four spacings of the lower half of the modes. The modes have Bose–Einstein statistics, and the structure is frozen at every temperature. Anharmonicity, the long free paths of sound waves, any electrons' heat and a film's interfaces are left out.", "known_error": "It usually reads low, and it failed its check on changes. For about 35 chalcogenide glasses and films at room temperature, it gave a median of about 0.75 of the measured value, and 0.6 to 1.15 for eight in ten. Most bulk selenides read about 0.7, as did Ge₂Sb₂Te₅, the best-measured film, while one laboratory's films and two Te-rich glasses mostly read high. It followed the changes among bulk Ge–Ga–Se glasses, but among like tellurides it did worse than assuming none. Other temperatures are unchecked, and many such glasses soften or crystallise below 600 K.", "at_300_k_w_per_m_k": 0.123, "along_x_y_and_z_at_300_k_w_per_m_k": [0.132, 0.118, 0.12], "by_temperature_w_per_m_k": {"100 K": 0.115, "150 K": 0.12, "200 K": 0.122, "250 K": 0.123, "300 K": 0.123, "400 K": 0.124, "500 K": 0.124, "600 K": 0.124}}, "run_times": ["r²SCAN+rVV10 relaxation, perturbation theory and Allen–Feldman sums in our DFT code (100 atoms): 1,079 s on 16 vCPUs (AMD EPYC)."]}